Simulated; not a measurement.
{"formula": "Ba3Co2Sn7", "space_group": "Cmmm", "property": "orbital make-up of the electronic states", "method": {"name": "r²SCAN, with Löwdin's projections of the states", "program": "our DFT code", "known_error": "In our tests on 61 crystals, our DFT code and VASP agreed within 0.05 eV on a centre and 1 point on a share nine times in ten, but another choice of orbitals often changes a share by 10 to 60% of itself, and typically moves a centre by 0.1 eV, or by 0.3 for an early metal's d and 0.7 for a metal's p."}, "notes": ["Our DFT code projects the states on free atoms' orbitals, made orthogonal by Löwdin's method, and our own script averages over energy, so counts and shares are approximate.", "A shell's centre is the mean energy of the middle 80% of its filled states, over all its element's atoms, and its marks are the means around their 10% and 90% points. Its count includes its share of the bonds, so a formally empty shell has one too.", "Energies are from the Fermi level, and states are counted down to −12 eV, or −17 for Ba 5p, Sn 5s and Sn 5p. A shell may have gaps between its marks, so its centre is a mean and needn't be a level. Weight in a distant band can pull a mark far out, and the centre too.", "Densities of states are of both spins, and are converged to about 5%, except beside narrow peaks and in dips. Those at the Fermi level are averaged over about 0.1 eV, so beside a steep edge they take in its tail.", "The rest of the states lies in shells that aren't named, such as most elements' outer s, or in no orbital, as between the atoms. Most metals' empty p shells aren't projected on, so their neighbours' counts and shares take in part of that weight.", "The empty d shell of Ba is projected on for the shares, and not for the counts.", "The d shell of Ba is wide enough to take in part of the neighbours' states, so its weight at the Fermi level can be too high.", "These states are calculated without spin–orbit coupling, which would split Ba 5p and Sn 5p.", "The remaining notes are on the crystal's structure and ground state.", "r²SCAN puts the magnetic metals Cr, Fe and Co too low in energy beside many of their compounds, so one that has been made can seem unstable, most of all where that element is among its competing phases. r²SCAN puts grey tin, the reference for Sn, about 0.1 eV per atom too far below white tin, the metal (against the real difference in Mehl et al., arXiv:2010.07168). So a metal's formation energy can be about 0.1 eV too high for each Sn atom, as our fit to measured intermetallics also finds, with a wide scatter. That changes its energy above the hull only where elemental Sn is a competing phase.", "r²SCAN can give a metal moments that are too large, or that the real one lacks, and can choose the wrong order."], "values": {"filled_shells": {"Ba 5p": {"electrons_per_atom": 6.0, "centre_eV": -13.42, "lower_mark_eV": -13.6, "upper_mark_eV": -12.4}, "Co 3d": {"electrons_per_atom": 7.9, "centre_eV": -1.95, "lower_mark_eV": -3.2, "upper_mark_eV": -0.6}, "Sn 5s": {"electrons_per_atom": 1.6, "centre_eV": -7.04, "lower_mark_eV": -8.8, "upper_mark_eV": -3.6}, "Sn 5p": {"electrons_per_atom": 3.0, "centre_eV": -2.18, "lower_mark_eV": -6.5, "upper_mark_eV": -0.5}}, "states_at_the_fermi_level_per_eV_per_atom": 0.59, "mean_states_per_eV_per_atom_in_ranges_from_the_fermi_level": {"−1.5 to 0 eV": 0.83, "−0.3 to 0 eV": 0.55, "0 to 0.3 eV": 0.53, "0 to 1.5 eV": 0.49}, "shares_at_the_fermi_level_percent": {"Sn 5p": 45, "Co 3d": 30, "Ba 5d": 16, "Sn 5s": 6, "the rest": 4}, "states_at_the_fermi_level_per_eV_per_atom_of_its_element": {"Ba 5d": 0.37, "Co 3d": 1.06, "Sn 5s": 0.058, "Sn 5p": 0.45}}, "structure": {"cell": {"a": 4.761, "b": 28.662, "c": 4.918}, "sites": [["Ba", "2a", 0, 0, 0], ["Ba", "4j", 0, 0.3159, 0.5], ["Co", "4i", 0, 0.1279, 0], ["Sn", "2c", 0.5, 0, 0.5], ["Sn", "4i", 0, 0.2182, 0], ["Sn", "4i", 0, 0.4091, 0], ["Sn", "4j", 0, 0.0884, 0.5]], "relaxed_in": "r²SCAN", "starting_structure": "a calculated one from the Alexandria database"}, "ground_state": {"method": "r²SCAN", "program": "our DFT code", "energy_above_hull_meV_per_atom": 169, "magnetic_order": "antiferromagnetic"}, "notes_on_the_results": {"notes": ["Within 1.5 eV of the Fermi level the density of states, per eV and atom and averaged over about 0.1 eV, is highest (1.10) at −0.75 eV. Within 1.5 eV of the Fermi level it is lowest (0.38) at +1.10 eV."]}, "run_times": {"this_property": ["Our DFT code, r²SCAN single point with density of states, 2 runs (24 atoms, 84 k-points, 490-point k-mesh for the density of states, spin-polarised): 5.6 to 6.7 min each on 16 vCPUs (Intel Xeon).", "Of these, the runs added for the analysis of the shells (methods run: r²SCAN) used 89 vCPU-minutes.", "Of these, the runs added for the analysis of the Fermi level (methods run: r²SCAN) used 1.8 vCPU-hours.", "A calculation may also rest on runs that weren't added for it."]}}